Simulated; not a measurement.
{"formula": "AuBr", "space_group": "I4_1/amd", "property": "band gap under pressure", "method": {"name": "r²SCAN+rVV10, from cells of slightly less and more volume with the shape and atoms relaxed, at 0 K", "program": "dft", "known_error": "In our tests of r²SCAN on nine mostly stiff crystals without moments, the gap's dE/d ln V was on average 1.0 eV from the measured one and its dE/dP 7 meV per GPa, though a soft crystal's error per GPa can be many times that."}, "notes": ["Its molecules, chains or layers are only weakly bound to one another, so the modulus, and any slope per GPa, is rough.", "The slopes leave out spin–orbit coupling, which can change them.", "The remaining notes are on the crystal's structure and ground state.", "A real form can lie above another if it is made at high pressure or temperature. DFT can also misrank two forms, as r²SCAN puts rutile above anatase, and hcp Co above bcc.", "In our tests on compounds of Rh, Ir, Pd, Pt or Au with oxygen or a halogen, the gap in r²SCAN+rVV10 was typically 30 to 50% narrower than HSE06's, which may itself be too wide.", "With spin–orbit coupling a gap in r²SCAN+rVV10 is usually too narrow, so it needn't be nearer the real one than the gap without."], "caution": "Some of these results are doubtful; see the notes after them.", "values": {"gap_slope_with_pressure_meV_per_GPa": -254, "gap_slope_with_log_volume_eV": 5.22, "least_direct_gap_slope_with_log_volume_eV": 5.22, "hydrostatic_bulk_modulus_GPa": 20.5}, "structure": {"origin_choice": 2, "cell": {"a": 6.946, "c": 9.143}, "sites": [["Au", "8c", 0, 0, 0], ["Br", "8e", 0, 0.25, 0.1848]], "relaxed_in": "r²SCAN+rVV10", "starting_structure": "a measured one from the Crystallography Open Database"}, "ground_state": {"method": "r²SCAN+rVV10", "program": "dft", "energy_above_hull_meV_per_atom": 34, "band_gap_eV": 2.02, "band_gap_with_spin_orbit_eV": 1.69, "magnetic_order": "none"}, "notes_on_the_results": {"notes": ["With 2% less and more volume (steps of 0.02 in ln V), and the shape and atoms relaxed, the pressure changes by +0.44 and −0.38 GPa, which is a bulk modulus of 20.5 GPa. Each 1% of volume changes a by 0.46% and c by 0.07%.", "The r²SCAN+rVV10 gap changes by −104 meV when squeezed and by +105 meV when stretched, so dE/d ln V is 5.22 eV and dE/dP is −254.5 meV per GPa.", "The gap stays direct, so the least direct gap has nearly the same slope.", "Its elastic constants didn't settle whether the structure is mechanically stable, and these results are for it with its symmetry kept.", "The remaining notes are on the crystal's structure and ground state.", "Another structure of this formula, a measured one (COD 1510610) in space group P4_2/ncm, lies 25 meV per atom below the crystal."]}, "run_times": {"this_property": ["r²SCAN+rVV10 relaxation in a fixed cell, 5 runs (8 atoms, 192 k-points): from 5 s (1 step) to 13 s (3 steps) on 16 vCPUs, summing to 37 s.", "r²SCAN+rVV10 single point with band energies, 3 runs (8 atoms, 75 k-points, bands at 37 k-points): 11 s each on 4 vCPUs (Intel Xeon), summing to 33 s.", "Together these used 12 vCPU-minutes."]}}